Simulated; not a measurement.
{"formula": "CoRuRh2", "space_group": "P4/mmm", "property": "magnetic ground state among collinear orders", "method": {"name": "r²SCAN", "program": "dft", "known_error": "On metals of V to Ni other than oxides and halides in our tests, it told rightly whether a magnet has a net moment or is an antiferromagnet in 82 of 96, made strong magnets' net moments 14% too large on average, and gave moments to 13 of 22 that have no magnetic order. Its competing phases and elements may have used any of our builds. Put on one zero, their energies agreed within 0.13 meV per atom in nine of ten, but about one magnetic run in fifty ended in another state."}, "notes": ["The moments are spins alone, and a site's is that within a sphere whose radius is about 0.4 of its atom's shortest bond.", "Moments that are too large can reverse the polarisation's sign, as they do in iron.", "r²SCAN puts the magnetic metals Cr, Fe and Co too low in energy beside many of their compounds, so one that has been made can seem unstable, most of all where that element is among its competing phases.", "In our tests r²SCAN made most magnetic metals' net moments too large, a few by over half. A weak moment can be several times too large, and even a large one may not be real."], "caution": "Some of these results are doubtful; see the notes after them.", "structure": {"cell": {"a": 2.676, "c": 7.341}, "sites": [["Co", "1a", 0, 0, 0], ["Ru", "1b", 0, 0, 0.5], ["Rh", "2h", 0.5, 0.5, 0.244]], "relaxed_in": "r²SCAN", "starting_structure": "a calculated one from the Alexandria database"}, "values": {"magnetic_order": "ferromagnetic", "kind_of_order_is_decided_in_this_method": true, "net_moment_μB_per_formula_unit": 2.6, "magnetisation_T": 0.58, "site_moments_μB": {"Co": 2.2, "Ru": -0.19, "Rh": 0.35}, "spin_polarisation_at_fermi_level_percent": -34, "list_of_orders": [{"order": "parallel spins", "energy_meV_per_magnetic_atom": 0}, {"order": "spins opposed in none of the Co–Co pairs at 2.67 Å and all at 7.35 Å", "energy_meV_per_magnetic_atom": 12.1}, {"order": "spins opposed in 1/4 of the Co–Co pairs at 2.67 Å and none at 7.35 Å", "energy_meV_per_magnetic_atom": 66}, {"order": "spins opposed in all of the Co–Co pairs at 2.67 Å and none at 7.35 Å", "energy_meV_per_magnetic_atom": 74}]}, "ground_state": {"method": "r²SCAN", "program": "dft", "energy_above_hull_meV_per_atom": 67}, "notes_on_the_results": {"notes": ["By their coarse meshes of k-points, the list's energies can be several meV off.", "The polarisation is averaged over about 0.1 eV, and is negative since it favours the minority spin.", "This is the lowest state found from 11 collinear starts. The list's distances and energies, per Co, are from rougher runs with fewer k-points, on the structure relaxed from parallel spins. With the two compared states relaxed and with the full k-points, the best other state lies 13.6 meV per Co higher. The list leaves out further states, from +81 up."]}}